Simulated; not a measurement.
{"material": "amorphous Al₀.₈Si₀.₂O₀.₆₄N₀.₆₄ on InGaAs₂", "family": "amorphous insulators on silicon, germanium and other cubic channels", "design": {"channel": "InGaAs2", "host": "Al", "guest": "Si", "share": 0.2, "nitrogen": 0.5}, "what": "one cell of amorphous Al₀.₈Si₀.₂O₀.₆₄N₀.₆₄", "formula": "Al48N38O39Si12", "method": "Quenched from the melt with the learned potential PET-MAD, which also gave the vibrations, and relaxed with its cell in r²SCAN (our DFT code). The gap with vibrations is from one snapshot, so its difference from the gap at rest is noisy. A gap is at Γ. It passes over one filled level for every 20 anions, and up to as many empty ones that are spread over fewer than ten atoms. Our DFT code is version 0.2.0, and VASP is version 6.6.1, in our patched build r10. PET-MAD gives forces in two ways, as the gradient of its energy and by a quicker direct prediction, which needn't agree with it. This cell was quenched with the gradient, and the glasses in the method's own check against measurements with the direct forces. The optical permittivity is from r²SCAN in VASP.", "check_against_measurements": {"summary": "This method failed its check, against internal photoemission from one group on 12 channels and photoemission from seven groups on silicon. Between channels, a change in the insulator's conduction edge over the channel's valence edge was 0.68 eV off (root mean square), where 0.5 was allowed and predicting no change gives 0.70. A change of insulator was 0.69 eV off for electrons, against 0.64, and 0.87 for holes, against 0.92. Without silica, both were about twice as far off as predicting no change. Against internal photoemission, the conduction edges of insulators other than silica lay 0.5 eV too low on silicon, on average, and 0.5 eV too high on germanium. Barriers for holes were 0.7 eV too high on average, and Al₂O₃'s and HfO₂'s on silicon 0.9 to 2.3 eV too high. Nine of the alloy channels weren't compared, SiGe among them. The channel's gap, which the barrier for electrons subtracts, is unchecked, as are the density, the permittivity and the bonds.", "properties": {}}, "caveats": ["By our own rule, a cell is partly crystallised if its cations' strongest Bragg peak is over half a perfect crystal's. Glassy ones have 0.15 to 0.4 of it, and some lie between.", "The hybrid's gaps of these glasses can miss those of real films by about 2 eV either way. Silica's is 9.9 eV against a measured 8.9 (Afanas'ev and Stesmans, 2000)."], "quench_ps": 13.8, "partly_crystallised": false, "density_g_cm3": 3.007, "optical_permittivity_zz": 3.454, "gap_ev": {"r2scan": 3.489, "hse06": 4.348, "dielectric_dependent_pbe0": 5.428, "dielectric_dependent_pbe0_with_vibrations": 5.148}, "cations": {"Al": {"anions_around": 4.271, "median_bond_angstrom": 1.864}, "Si": {"anions_around": 3.917, "median_bond_angstrom": 1.702}}, "largest_force_left_ev_angstrom": 0.02, "structure_from_learned_potential": {"lattice_angstrom": [[11.557, 0.0, 0.0], [0.0, 11.557, 0.0], [0.0, 0.0, 11.557]], "sites_fractional": [["O", 0.1755, 0.4443, 0.1998], ["Al", 0.6213, 0.0779, 0.4692], ["O", 0.8623, 0.8053, 0.0922], ["O", 0.608, 0.7614, 0.0823], ["Al", 0.6333, 0.1043, 0.9215], ["Al", 0.3353, 0.2946, 0.9706], ["Si", 0.9494, 0.7846, 0.8098], ["Al", 0.1519, 0.2267, 0.8578], ["Al", 0.8241, 0.3837, 0.03], ["N", 0.8463, 0.428, 0.8662], ["N", 0.7724, 0.1508, 0.8642], ["N", 0.1679, 0.6766, 0.0904], ["O", 0.6386, 0.0188, 0.3345], ["Al", 0.0336, 0.7777, 0.083], ["N", 0.7048, 0.9293, 0.9465], ["N", 0.5116, 0.7768, 0.8625], ["N", 0.3295, 0.8593, 0.9846], ["O", 0.3227, 0.0959, 0.1645], ["Al", 0.1083, 0.5814, 0.209], ["N", 0.7938, 0.5462, 0.0518], ["O", 0.9753, 0.6588, 0.1979], ["Al", 0.2988, 0.7513, 0.5965], ["Al", 0.3536, 0.9584, 0.1149], ["N", 0.0583, 0.8069, 0.9182], ["Si", 0.5479, 0.0171, 0.7037], ["N", 0.4148, 0.9713, 0.7537], ["O", 0.5662, 0.5403, 0.1371], ["O", 0.4245, 0.3259, 0.8454], ["N", 0.1098, 0.5595, 0.8487], ["Al", 0.351, 0.6545, 0.3487], ["O", 0.1039, 0.071, 0.8279], ["O", 0.0811, 0.4594, 0.4135], ["Al", 0.9559, 0.4112, 0.4952], ["Si", 0.6087, 0.8198, 0.9572], ["O", 0.4225, 0.5404, 0.738], ["Al", 0.0323, 0.0279, 0.6921], ["Si", 0.1702, 0.9327, 0.4948], ["O", 0.8337, 0.8144, 0.5799], ["Al", 0.6735, 0.463, 0.5488], ["O", 0.2961, 0.1665, 0.8919], ["O", 0.7431, 0.6144, 0.2794], ["Si", 0.9176, 0.2282, 0.2297], ["Al", 0.1258, 0.4917, 0.7043], ["O", 0.6608, 0.6123, 0.4877], ["O", 0.195, 0.3464, 0.7036], ["Al", 0.0181, 0.9693, 0.2864], ["O", 0.0839, 0.826, 0.4804], ["O", 0.8235, 0.2513, 0.6659], ["Al", 0.9358, 0.5533, 0.9264], ["Al", 0.8015, 0.5928, 0.4181], ["N", 0.6782, 0.9502, 0.7089], ["N", 0.0983, 0.8884, 0.1827], ["O", 0.8648, 0.6875, 0.8725], ["N", 0.4109, 0.5237, 0.2882], ["N", 0.5622, 0.1452, 0.7787], ["Si", 0.258, 0.2847, 0.5882], ["O", 0.1224, 0.0261, 0.3954], ["Al", 0.3881, 0.22, 0.2166], ["O", 0.7979, 0.2959, 0.2654], ["Al", 0.107, 0.6073, 0.4642], ["N", 0.9278, 0.9323, 0.7762], ["Al", 0.3512, 0.5393, 0.5994], ["N", 0.5607, 0.133, 0.0482], ["Al", 0.9189, 0.6108, 0.6387], ["Al", 0.6676, 0.2954, 0.3438], ["Si", 0.8157, 0.9362, 0.0565], ["Al", 0.8405, 0.171, 0.5357], ["N", 0.1882, 0.6597, 0.3371], ["N", 0.6371, 0.3914, 0.6973], ["Al", 0.4565, 0.6249, 0.8704], ["O", 0.3496, 0.396, 0.5348], ["N", 0.5941, 0.5343, 0.892], ["O", 0.5136, 0.048, 0.5677], ["Al", 0.8292, 0.6566, 0.1579], ["Al", 0.333, 0.0143, 0.6167], ["O", 0.694, 0.2115, 0.4729], ["N", 0.3594, 0.5909, 0.0023], ["Al", 0.1677, 0.3523, 0.3336], ["Al", 0.4134, 0.494, 0.131], ["N", 0.2932, 0.7622, 0.7605], ["Si", 0.3042, 0.7237, 0.0551], ["N", 0.9418, 0.6379, 0.4746], ["Al", 0.4017, 0.1807, 0.7807], ["O", 0.5407, 0.7148, 0.3215], ["Al", 0.0458, 0.1649, 0.4234], ["O", 0.0236, 0.4892, 0.0486], ["Al", 0.1962, 0.783, 0.2391], ["Al", 0.7264, 0.5059, 0.7912], ["Al", 0.5537, 0.7187, 0.4777], ["N", 0.202, 0.596, 0.5992], ["O", 0.4985, 0.9449, 0.1722], ["N", 0.0169, 0.7202, 0.7], ["N", 0.9246, 0.2677, 0.0787], ["Si", 0.379, 0.8535, 0.8392], ["O", 0.7453, 0.9892, 0.167], ["O", 0.1672, 0.2578, 0.481], ["O", 0.9978, 0.2497, 0.8417], ["N", 0.4234, 0.3331, 0.0962], ["O", 0.3224, 0.3014, 0.3272], ["N", 0.3308, 0.1728, 0.6383], ["Al", 0.789, 0.9919, 0.8152], ["Al", 0.9061, 0.1719, 0.9516], ["O", 0.7639, 0.0171, 0.5067], ["Al", 0.5154, 0.4282, 0.7887], ["Al", 0.4251, 0.4012, 0.3895], ["O", 0.9725, 0.0915, 0.5687], ["Al", 0.5843, 0.5567, 0.2973], ["Si", 0.5646, 0.27, 0.0994], ["N", 0.4088, 0.6607, 0.5099], ["Al", 0.1453, 0.7086, 0.7989], ["N", 0.916, 0.0948, 0.3001], ["Al", 0.033, 0.9628, 0.9102], ["N", 0.5854, 0.4199, 0.4051], ["O", 0.1643, 0.9957, 0.6233], ["N", 0.9237, 0.0204, 0.0068], ["O", 0.7726, 0.5785, 0.6698], ["O", 0.8074, 0.448, 0.469], ["N", 0.1854, 0.3415, 0.9809], ["N", 0.0606, 0.2626, 0.2598], ["N", 0.5564, 0.2207, 0.2472], ["N", 0.9821, 0.4531, 0.6474], ["Al", 0.0784, 0.3432, 0.108], ["Al", 0.7932, 0.9937, 0.322], ["Al", 0.9197, 0.3458, 0.7496], ["N", 0.3083, 0.89, 0.5091], ["Al", 0.6933, 0.2441, 0.747], ["Si", 0.6519, 0.5043, 0.028], ["N", 0.3519, 0.7747, 0.1952], ["Si", 0.7252, 0.8966, 0.5825], ["O", 0.9356, 0.2664, 0.4616], ["N", 0.6656, 0.3561, 0.0404], ["O", 0.6158, 0.8472, 0.5129], ["O", 0.8951, 0.8791, 0.35], ["Al", 0.5114, 0.7972, 0.1978], ["Al", 0.1723, 0.5117, 0.9829], ["Al", 0.597, 0.0627, 0.1891], ["Al", 0.9379, 0.7961, 0.4735]]}, "structure_after_r2scan": {"lattice_angstrom": [[11.604, -0.323, -0.052], [-0.323, 11.614, 0.284], [-0.052, 0.284, 11.44]], "sites_fractional": [["O", 0.1917, 0.4513, 0.1977], ["Al", 0.6228, 0.0729, 0.468], ["O", 0.8428, 0.8042, 0.0955], ["O", 0.5915, 0.7578, 0.0821], ["Al", 0.6287, 0.0993, 0.9242], ["Al", 0.332, 0.2899, 0.9729], ["Si", 0.9499, 0.786, 0.8115], ["Al", 0.1507, 0.2323, 0.8498], ["Al", 0.8172, 0.3754, 0.0313], ["N", 0.8479, 0.4259, 0.8683], ["N", 0.7692, 0.1545, 0.8715], ["N", 0.1754, 0.6917, 0.0864], ["O", 0.642, 0.0103, 0.3385], ["Al", 0.0421, 0.781, 0.0809], ["N", 0.6932, 0.9339, 0.9502], ["N", 0.5134, 0.7713, 0.8492], ["N", 0.3575, 0.864, 0.9858], ["O", 0.3211, 0.0967, 0.1587], ["Al", 0.1093, 0.5813, 0.1956], ["N", 0.7914, 0.532, 0.0578], ["O", 0.9773, 0.6578, 0.1782], ["Al", 0.2989, 0.7551, 0.5911], ["Al", 0.3951, 0.0025, 0.0774], ["N", 0.0616, 0.8158, 0.9161], ["Si", 0.5489, 0.0227, 0.7032], ["N", 0.415, 0.9752, 0.7554], ["O", 0.5665, 0.5268, 0.1375], ["O", 0.4273, 0.3203, 0.848], ["N", 0.1106, 0.5602, 0.8479], ["Al", 0.3439, 0.6485, 0.3416], ["O", 0.0982, 0.0789, 0.8208], ["O", 0.0744, 0.4616, 0.408], ["Al", 0.9517, 0.4102, 0.4954], ["Si", 0.5969, 0.819, 0.9559], ["O", 0.4217, 0.5375, 0.7366], ["Al", 0.0312, 0.0264, 0.6886], ["Si", 0.1698, 0.9383, 0.4929], ["O", 0.8336, 0.8207, 0.5821], ["Al", 0.664, 0.4459, 0.5406], ["O", 0.2907, 0.1629, 0.8966], ["O", 0.7476, 0.6068, 0.2807], ["Si", 0.9175, 0.23, 0.2303], ["Al", 0.1281, 0.4917, 0.7056], ["O", 0.6564, 0.6006, 0.4913], ["O", 0.1928, 0.3411, 0.7096], ["Al", 0.0197, 0.9703, 0.2855], ["O", 0.0835, 0.8303, 0.4714], ["O", 0.8214, 0.2521, 0.6659], ["Al", 0.9477, 0.5484, 0.9275], ["Al", 0.7996, 0.5919, 0.4244], ["N", 0.6787, 0.9614, 0.7092], ["N", 0.0965, 0.8892, 0.1857], ["O", 0.8762, 0.6811, 0.8852], ["N", 0.4147, 0.5234, 0.2941], ["N", 0.5618, 0.1472, 0.7788], ["Si", 0.2559, 0.2857, 0.5926], ["O", 0.1218, 0.0364, 0.3951], ["Al", 0.3813, 0.215, 0.2256], ["O", 0.7979, 0.2935, 0.2601], ["Al", 0.1029, 0.6079, 0.4583], ["N", 0.9208, 0.9325, 0.7789], ["Al", 0.3487, 0.5449, 0.5963], ["N", 0.5344, 0.1194, 0.0418], ["Al", 0.9273, 0.6104, 0.6414], ["Al", 0.6671, 0.2923, 0.3378], ["Si", 0.8072, 0.9349, 0.0603], ["Al", 0.8384, 0.1716, 0.5381], ["N", 0.1839, 0.659, 0.3306], ["N", 0.6388, 0.3933, 0.6983], ["Al", 0.4584, 0.6189, 0.8692], ["O", 0.3474, 0.401, 0.538], ["N", 0.5948, 0.5314, 0.8911], ["O", 0.511, 0.0516, 0.5651], ["Al", 0.8284, 0.6512, 0.1522], ["Al", 0.3341, 0.0186, 0.6161], ["O", 0.6945, 0.2092, 0.4709], ["N", 0.3556, 0.5885, 0.0034], ["Al", 0.1674, 0.3597, 0.3356], ["Al", 0.4086, 0.4886, 0.137], ["N", 0.2922, 0.7621, 0.7583], ["Si", 0.3165, 0.7262, 0.0613], ["N", 0.9419, 0.6408, 0.4762], ["Al", 0.4008, 0.176, 0.7856], ["O", 0.5651, 0.716, 0.3202], ["Al", 0.0403, 0.1667, 0.4234], ["O", 0.0386, 0.4911, 0.055], ["Al", 0.2026, 0.7893, 0.2334], ["Al", 0.7312, 0.5091, 0.7931], ["Al", 0.5587, 0.7137, 0.4761], ["N", 0.201, 0.5961, 0.5946], ["O", 0.4962, 0.9441, 0.1813], ["N", 0.0178, 0.7293, 0.7012], ["N", 0.9244, 0.268, 0.0784], ["Si", 0.3843, 0.8489, 0.8353], ["O", 0.7431, 0.9961, 0.1661], ["O", 0.1625, 0.2651, 0.4856], ["O", 0.9975, 0.2531, 0.8445], ["N", 0.4193, 0.3288, 0.1002], ["O", 0.322, 0.2958, 0.3333], ["N", 0.3297, 0.1755, 0.6405], ["Al", 0.7884, 0.9979, 0.8214], ["Al", 0.9057, 0.1732, 0.9549], ["O", 0.7659, 0.0187, 0.5074], ["Al", 0.5169, 0.4283, 0.7867], ["Al", 0.4245, 0.3975, 0.3942], ["O", 0.9714, 0.0971, 0.5682], ["Al", 0.5871, 0.557, 0.2965], ["Si", 0.551, 0.2601, 0.0954], ["N", 0.4061, 0.6686, 0.5027], ["Al", 0.1438, 0.7158, 0.8021], ["N", 0.9191, 0.0952, 0.301], ["Al", 0.0277, 0.9676, 0.9096], ["N", 0.584, 0.4077, 0.3992], ["O", 0.1602, 0.9927, 0.6232], ["N", 0.919, 0.0191, 0.0044], ["O", 0.7844, 0.5932, 0.6791], ["O", 0.804, 0.4454, 0.475], ["N", 0.1875, 0.3421, 0.9773], ["N", 0.0609, 0.2694, 0.2599], ["N", 0.5554, 0.2084, 0.244], ["N", 0.9841, 0.4539, 0.6473], ["Al", 0.0825, 0.3435, 0.1066], ["Al", 0.7948, 0.9921, 0.3261], ["Al", 0.9174, 0.3469, 0.7535], ["N", 0.3064, 0.9006, 0.5094], ["Al", 0.6932, 0.2475, 0.7505], ["Si", 0.6498, 0.4929, 0.0295], ["N", 0.3596, 0.7538, 0.2051], ["Si", 0.7263, 0.8972, 0.59], ["O", 0.9326, 0.2685, 0.4566], ["N", 0.6578, 0.3431, 0.0341], ["O", 0.6143, 0.841, 0.5271], ["O", 0.8914, 0.8793, 0.3508], ["Al", 0.5115, 0.7984, 0.2037], ["Al", 0.1876, 0.511, 0.9783], ["Al", 0.5985, 0.0587, 0.1957], ["Al", 0.9369, 0.7981, 0.4782]]}, "run_times": ["r²SCAN and HSE06 on the channel's crystal in our DFT code (8 atoms): 279 s on 16 vCPUs (AMD EPYC).", "melt and quench of the insulator on the channel with PET-MAD, 10 runs (280 atoms): 693 to 2,501 s each on 16 vCPUs (AMD EPYC, Intel Xeon).", "r²SCAN relaxation of the stack in our DFT code, 10 runs (280 atoms): 294 to 865 s each on 16 vCPUs (AMD EPYC, Intel Xeon).", "melt, quench and vibrations of the glass with PET-MAD, on its energy's gradient, 6 runs (137 atoms): 5,158 to 5,510 s each on 4 vCPUs (AMD EPYC).", "r²SCAN relaxation of the glass in our DFT code, 6 runs (137 atoms): 93 to 279 s each on 16 vCPUs (AMD EPYC, Intel Xeon).", "levels of the glass in our DFT code, once with HSE06 and twice with dielectric-dependent PBE0, 6 runs (137 atoms): 135 to 282 s each on 16 vCPUs (AMD EPYC, Intel Xeon)."]}